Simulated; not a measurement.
{"series": "Capture at the levels of Al_Ga–Zn_Ga in β-Ga₂O₃", "what_changes": "the charge", "about": "These values are gathered from the members' own records, and the series may have further members that aren't given here. A pair of members is compared in the methods that have both. The methods disagree on it if two put it in opposite orders, each by more than any stated margin, and it's otherwise too close to tell if one is within that margin. Signs are counted likewise. A percentage is null where the mean size is within the margin. Agreement between methods doesn't show that they're right.", "quantities": [{"quantity": "the level above the valence band, in eV", "methods_and_checks": ["DFT, in supercells of 120 to 224 sites, with the screened hybrid HSE06, r²SCAN with 1/ε∞ of exact exchange (DD-r²SCAN), the middle-range hybrid HISS and plain r²SCAN. Each has its own band edges and its own curves, along the line between the two charges' minima. A small v is a vacancy. HSE06's levels passed their lab check, missing 55 measured ones, mostly in Si, Ge and GaN, by 0.13 eV on average (10% of the gap), while HISS's and r²SCAN's failed it. HSE06's differences within a host missed by 0.14 eV, nearly their own mean size, its only three in oxides were about 0.4 eV too shallow, and no gate oxide or silicon nitride was checked."], "members": [{"member": "(+1/0)", "note": "It lies on site 1 of Ga's 2 kinds (4 O at a mean 1.84 Å in the crystal) and site 2 of Ga's 2 kinds (6 O at a mean 2.00 Å in the crystal). Its own record has further notes.", "HSE06": 0.69, "DD-r²SCAN": 1.42, "HISS": 1.21, "r²SCAN": 0.01}, {"member": "(0/-1)", "note": "It lies on site 1 of Ga's 2 kinds (4 O at a mean 1.84 Å in the crystal) and site 2 of Ga's 2 kinds (6 O at a mean 2.00 Å in the crystal). Its own record has further notes.", "DD-r²SCAN": 1.75, "HISS": 1.55, "r²SCAN": 0.42}]}, {"quantity": "the mean of the two charges' relaxation energies, in eV", "methods_and_checks": ["DFT, in supercells of 120 to 224 sites, with the screened hybrid HSE06, r²SCAN with 1/ε∞ of exact exchange (DD-r²SCAN), the middle-range hybrid HISS and plain r²SCAN. Each has its own band edges and its own curves, along the line between the two charges' minima. A small v is a vacancy. These missed their lab check: 20 in HSE06, mostly in GaN, were too large by 0.17 eV on average (53% of their mean), as an offset and not a factor, though changes within a host were good to 28%."], "members": [{"member": "(+1/0)", "note": "It lies on site 1 of Ga's 2 kinds (4 O at a mean 1.84 Å in the crystal) and site 2 of Ga's 2 kinds (6 O at a mean 2.00 Å in the crystal). Its own record has further notes. HSE06's and r²SCAN's rest on an extended curve.", "HSE06": 1.16, "DD-r²SCAN": 1.31, "HISS": 1.38, "r²SCAN": 0.61}, {"member": "(0/-1)", "note": "It lies on site 1 of Ga's 2 kinds (4 O at a mean 1.84 Å in the crystal) and site 2 of Ga's 2 kinds (6 O at a mean 2.00 Å in the crystal). Its own record has further notes. r²SCAN's rests on an extended curve.", "HSE06": 1.09, "DD-r²SCAN": 1.3, "HISS": 1.38, "r²SCAN": 0.5}], "agreement": {"margin": 0.03, "all methods": {"on_each_member's_sign": {"agree": 2, "disagree": 0}, "on_each_pair's_order": {"agree": 0, "disagree": 0}}, "DD-r²SCAN against HSE06": {"on_each_member's_sign": {"agree": 2, "disagree": 0}, "on_each_pair's_order": {"agree": 0, "disagree": 0}, "mean_difference": 0.18, "mean_absolute_difference_as_percent_of_the_mean_size": 16.0, "mean_absolute_difference_in_changes_between_members_as_percent_of_their_mean_size": 85.7}, "HISS against HSE06": {"on_each_member's_sign": {"agree": 2, "disagree": 0}, "on_each_pair's_order": {"agree": 0, "disagree": 0}, "mean_difference": 0.255, "mean_absolute_difference_as_percent_of_the_mean_size": 22.7, "mean_absolute_difference_in_changes_between_members_as_percent_of_their_mean_size": 100.0}, "r²SCAN against HSE06": {"on_each_member's_sign": {"agree": 2, "disagree": 0}, "on_each_pair's_order": {"disagree": 0}, "mean_difference": -0.57, "mean_absolute_difference_as_percent_of_the_mean_size": 50.7, "mean_absolute_difference_in_changes_between_members_as_percent_of_their_mean_size": 57.1}}}, {"quantity": "the classical barrier to capturing an electron, in eV, where the level is in the gap and the curves give one under 2.5", "methods_and_checks": ["DFT, in supercells of 120 to 224 sites, with the screened hybrid HSE06, r²SCAN with 1/ε∞ of exact exchange (DD-r²SCAN), the middle-range hybrid HISS and plain r²SCAN. Each has its own band edges and its own curves, along the line between the two charges' minima. A small v is a vacancy. These missed their lab check: half of 16 in HSE06 were 0.12 to 2.3 eV where the measured activation energy is under 0.09, so a high one doesn't show that the real capture is slow."], "members": [{"member": "(+1/0)", "note": "It lies on site 1 of Ga's 2 kinds (4 O at a mean 1.84 Å in the crystal) and site 2 of Ga's 2 kinds (6 O at a mean 2.00 Å in the crystal). Its own record has further notes. HSE06's, DD-r²SCAN's, HISS's and r²SCAN's rest on an extended curve."}, {"member": "(0/-1)", "note": "It lies on site 1 of Ga's 2 kinds (4 O at a mean 1.84 Å in the crystal) and site 2 of Ga's 2 kinds (6 O at a mean 2.00 Å in the crystal). Its own record has further notes."}]}, {"quantity": "the classical barrier to capturing a hole, in eV, where the level is in the gap and the curves give one under 2.5", "methods_and_checks": ["DFT, in supercells of 120 to 224 sites, with the screened hybrid HSE06, r²SCAN with 1/ε∞ of exact exchange (DD-r²SCAN), the middle-range hybrid HISS and plain r²SCAN. Each has its own band edges and its own curves, along the line between the two charges' minima. A small v is a vacancy. These missed their lab check: half of 16 in HSE06 were 0.12 to 2.3 eV where the measured activation energy is under 0.09, so a high one doesn't show that the real capture is slow."], "members": [{"member": "(+1/0)", "note": "It lies on site 1 of Ga's 2 kinds (4 O at a mean 1.84 Å in the crystal) and site 2 of Ga's 2 kinds (6 O at a mean 2.00 Å in the crystal). Its own record has further notes. HSE06's, DD-r²SCAN's and r²SCAN's rest on an extended curve.", "HSE06": 0.03, "DD-r²SCAN": 0.02, "HISS": 0.0}, {"member": "(0/-1)", "note": "It lies on site 1 of Ga's 2 kinds (4 O at a mean 1.84 Å in the crystal) and site 2 of Ga's 2 kinds (6 O at a mean 2.00 Å in the crystal). Its own record has further notes. HSE06's, DD-r²SCAN's, HISS's and r²SCAN's rest on an extended curve.", "HSE06": 0.0, "DD-r²SCAN": 0.07, "HISS": 0.02, "r²SCAN": 0.0}]}]}